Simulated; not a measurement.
{"formula": "AgGaTe2", "space_group": "I-42d", "property": "the electronic and static permittivities, Born charges and optical vibrations at Γ", "method": {"name": "the dielectric response, starting from the crystal as relaxed in B3LYP", "program": "our DFT code", "as_run": ["Our DFT code calculated the response to a field and the vibrations at Γ by perturbation theory in B3LYP, for the relaxed crystal. The force constants come from a coarser k-mesh than usual, and are corrected by the change that r²SCAN shows between the two."], "in_general": "Perturbation theory gives the electronic permittivity and, except in most magnets, the Born charges. Where it can't take the ground state's functional, another stands in. Harmonic vibrations give the ions' part. Against measurements, r²SCAN's electronic permittivity was typically 5% off (HSE06's 2%), at worst 31% high or 66% low, and the top frequency 3%. Across 120 crystals, r²SCAN's static permittivity was typically 4% off below 20, and 21% above. Our DFT code gives the electrons' response and force constants. A repeat uses VASP. Our own scripts take slopes where runs give only forces or Berry phases, impose symmetry and sum rules, find the modes, and apply Gonze and Lee's formulas."}, "notes": ["Our DFT code calculated the response to a field and the vibrations at Γ by perturbation theory in B3LYP, for the relaxed crystal. The force constants come from a coarser k-mesh than usual, and are corrected by the change that r²SCAN shows between the two."], "caution": "Some of these results are doubtful; see the notes after them.", "values": {"electronic_permittivity": null, "static_permittivity": null, "refractive_index": null, "birefringence": null, "lowest_optical_vibration_at_Γ_in_cm⁻¹": null, "highest_vibration_at_Γ_without_the_longitudinal_shift_in_cm⁻¹": null, "highest_vibration_at_Γ_with_the_longitudinal_shift_in_cm⁻¹": null}, "structure": {"cell": {"a": 6.504, "c": 12.371}, "sites": [["Ag", "4a", 0, 0, 0], ["Ga", "4b", 0, 0, 0.5], ["Te", "8d", 0.2731, 0.25, 0.125]], "relaxed_in": "B3LYP", "starting_structure": "a measured one from the Crystallography Open Database"}, "notes_on_the_results": {"notes": ["This tool's values are printed only as calculated, and are too unsure to count as results. The response to a field didn't converge with the k-points of our usual mesh, and no finer one was run.", "Electronic permittivity ε∞, with the ions held: 8.29 in the plane of a and b and 8.50 along c, with a mean of 8.36. Well below the gap and above the vibrations, the mean gives a refractive index of 2.891, and the birefringence is 0.038, with the higher index for a field along c.", "Born charges in e, as means over directions: Ag +1.35, Ga +2.77, Te −2.06 (principal values −2.74, −1.85 and −1.58).", "Static permittivity, with the ions free and the cell held: 11.3 in the plane of a and b and 11.6 along c, with a mean of 11.4. Of the 3.04 that the ions add to the mean, 0.65 comes from the vibration at 191 cm⁻¹ (kinetic energy 78% Ga and 22% Te), 0.63 from that at 180 cm⁻¹ (56% Ga and 44% Te) and 0.53 from that at 178 cm⁻¹ (59% Ga and 41% Te). The lowest vibration that adds 0.1 or more is at 67 cm⁻¹ (40% Te, 32% Ag and 28% Ga), and adds 0.10. The polar vibrations' mean frequency, weighted by what each adds and taken over inverse squares, is 135 cm⁻¹. That leaves out those under 67 cm⁻¹, which together add only 0.04.", "Optical vibrations at Γ, without the longitudinal shift, in cm⁻¹: 36* (×2), 53*, 56, 67* (×2), 101* (×2), 112, 118, 118* (×2), 119*, 121, 132, 178* (×2), 180*, 189, 191* (×2). Those marked * are infrared-active. The lowest one's kinetic energy is 60% Ag and 36% Te, and the highest one's 78% Ga and 22% Te. With the field that a long polar wave brings, the highest frequency in any direction is 207 cm⁻¹, and that vibration's kinetic energy is 72% Ga and 28% Te."], "on_the_method": {"caveats": ["This tool's values are printed only as calculated, and are too unsure to count as results."]}}, "run_times": {"this_calculation": ["Our DFT code, B3LYP DFPT Γ-point phonons with their ground state (8 atoms, 16 k-points): 4.9 min on 16 vCPUs (AMD EPYC).", "Our DFT code, r²SCAN DFPT Γ-point phonons with their ground state (8 atoms, 16 k-points): 96 s on 4 vCPUs (AMD EPYC).", "Our DFT code, r²SCAN DFPT Γ-point phonons with their ground state (8 atoms, 147 k-points): 2.4 min on 16 vCPUs (AMD EPYC).", "Our DFT code, B3LYP single point (8 atoms, 32 k-points): 27 s on 16 vCPUs (AMD EPYC).", "Our DFT code, B3LYP DFPT permittivity and Born charges with their ground state (8 atoms, 32 k-points): 9.3 min on 32 vCPUs (Intel Xeon).", "Together these used 7.2 vCPU-hours."]}}